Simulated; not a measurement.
{"formula": "CsMgCd3As3", "space_group": "Pmm2", "property": "band gap", "method": {"name": "HSE06, without phonons or spin–orbit coupling, but for the values that name the coupling", "program": "dft", "known_error": "In our tests on 150 semiconductors to which it gave 1 to 4 eV, HSE06 missed the measured gap by 0.3 eV on average, and was up to about 1 eV too narrow in ionic ones."}, "notes": ["In our tests on 16 gaps under 4 eV, HSE06 with the coupling was 0.2 eV narrower than measured on average, and it can be 1 eV narrower in an ionic crystal."], "values": {"band_gap_eV": 1.16, "gap_type": "direct", "valence_top_at": "Γ", "conduction_bottom_at": "Γ", "least_direct_gap_eV": 1.16, "band_gap_with_spin_orbit_eV": 1.08}, "structure": {"cell": {"a": 4.477, "b": 4.49, "c": 10.766}, "sites": [["Cs", "1a", 0, 0, 0], ["Mg", "1c", 0.5, 0, 0.3383], ["Cd", "1b", 0, 0.5, 0.3369], ["Cd", "1b", 0, 0.5, 0.6616], ["Cd", "1c", 0.5, 0, 0.6604], ["As", "1a", 0, 0, 0.4937], ["As", "1d", 0.5, 0.5, 0.2048], ["As", "1d", 0.5, 0.5, 0.7997]], "relaxed_in": "r²SCAN+rVV10", "starting_structure": "a calculated one from the Open Quantum Materials Database"}, "ground_state": {"method": "r²SCAN+rVV10", "program": "dft", "energy_above_hull_meV_per_atom": 1, "band_gap_eV": 0.9, "magnetic_order": "none"}, "notes_on_the_results": {"notes": ["The gap with spin–orbit coupling is HSE06's, less the 0.08 eV that the coupling takes from the gap in r²SCAN on this structure."]}, "run_times": {"this_property": ["HSE06 single point with band energies (8 atoms, 72 k-points, bands at 3 k-points): 34 s on 16 vCPUs (Intel Xeon).", "r²SCAN single point, 2 runs (8 atoms): 13 s (48 k-points) and 38 s (196 k-points) on 4 vCPUs (Intel Xeon).", "r²SCAN single point with band energies (8 atoms, 100 k-points, bands at 132 k-points): 33 s on 16 vCPUs (Intel Xeon).", "r²SCAN single point with band energies (8 atoms, 100 k-points, bands at 4 k-points): 23 s on 4 vCPUs (Intel Xeon).", "r²SCAN+SOC single point with band energies (8 atoms, 72 k-points, with a search for the band edges over many further k-points): 71 s on 16 vCPUs (Intel Xeon).", "Together these used 42 vCPU-minutes.", "Of these, the runs added for a study of the band edges with spin–orbit coupling (methods run: r²SCAN, r²SCAN+SOC) used 33 vCPU-minutes.", "A calculation may also rest on runs that weren't added for it."]}}